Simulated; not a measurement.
{"formula": "Ti2Pt3Si4", "space_group": "Cmce", "property": "relaxed structure and formation energy", "method": {"name": "r²SCAN", "program": "dft", "known_error": "On alloys and other crystals with few anions or none in our tests, it missed measured formation enthalpies by 0.05 eV per atom and volumes by 1.5% on average. Its competing phases and elements may have used any of our builds. Put on one zero, their energies agreed within 0.13 meV per atom in nine of ten, but about one magnetic run in fifty ended in another state."}, "notes": ["The values with spin–orbit coupling rest on a further run, with no atom moved. All the others leave it out.", "The hull is built from a list of measured and predicted phases of these elements, in the same method. Most of those were relaxed by a learned potential and then loosely by DFT, which in a few left the potential's cell as it was.", "In our tests the cohesive energies of 22 transition metals missed by 0.4 eV per atom on average, and a compound carries its elements' errors in proportion.", "The states at the Fermi level are averaged over about 0.1 eV.", "A label such as Pt1 counts that element's sites, in the structure's order.", "The formation energy is relative to ω-Ti (lower in r²SCAN than its usual form), fcc Pt and diamond Si.", "Our list of phases has no other structure of this formula, so none was compared."], "structure": {"cell": {"a": 5.373, "b": 14.142, "c": 7.007}, "sites": [["Ti", "8f", 0, 0.0893, 0.4052], ["Pt", "4a", 0, 0, 0], ["Pt", "8e", 0.25, 0.2648, 0.25], ["Si", "8e", 0.25, 0.4353, 0.25], ["Si", "8f", 0, 0.1736, 0.0285]], "relaxed_in": "r²SCAN", "before_relaxation": {"source": "a guess, made by putting other elements into a known structure and scaling its cell", "space_group": "Cmce", "cell": {"a": 5.294, "b": 14.002, "c": 7.019}, "sites": [["Ti", "8f", 0, 0.1047, 0.4021], ["Pt", "4a", 0, 0, 0], ["Pt", "8e", 0.25, 0.2724, 0.25], ["Si", "8e", 0.25, 0.4384, 0.25], ["Si", "8f", 0, 0.1826, 0.0219]]}}, "values": {"formation_energy_eV_per_atom": -0.717, "energy_above_hull_meV_per_atom": 149, "cohesive_energy_eV_per_atom": 5.73, "band_gap_eV": 0.0, "states_at_fermi_level_per_eV_per_atom": 0.44, "unenhanced_sommerfeld_coefficient_mJ_per_K2_per_mol_of_atoms": 1.04, "density_g_per_cm3": 9.9, "volume_Å3_per_atom": 14.79, "magnetic_order": "none", "formation_energy_with_spin_orbit_eV_per_atom": -0.708, "band_gap_with_spin_orbit_eV": 0.0, "states_at_fermi_level_with_spin_orbit_per_eV_per_atom": 0.45, "dimensions_of_bonding": 3, "is_polar": false, "nearest_neighbours_Å": {"Pt–Si": 2.39, "Ti–Si": 2.78}, "neighbours": {"Ti": "8 Si (7 at 2.78 to 2.98 and 1 at 3.46 Å), 3 Ti (1 at 2.85 and 2 at 3.46 Å) and 7 Pt at 3.03 to 3.45 Å", "Pt1": "6 Si (4 at 2.39 and 2 at 2.46 Å) and 6 Ti (4 at 3.04 and 2 at 3.11 Å) [icosahedron]", "Pt2": "5 Si (1 at 2.41, 2 at 2.42 and 2 at 2.52 Å), 2 Pt at 2.69 Å and 2 Ti at 3.03 Å", "Si1": "3 Pt (2 at 2.39 and 1 at 2.41 Å), 4 Si (2 at 2.69 and 2 at 2.83 Å) and 4 Ti (2 at 2.78 and 2 at 2.79 Å)", "Si2": "5 Pt (2 at 2.42, 1 at 2.46 and 2 at 2.52 Å), 4 Si (2 at 2.83 and 2 at 3.47 Å) and 4 Ti (1 at 2.90, 2 at 2.98 and 1 at 3.46 Å)"}, "lowest_mixture_of_other_formulas": [{"formula": "TiPtSi", "space_group": "Pnma", "share_of_atoms": 0.667, "formation_energy_eV_per_atom": -1.069, "structure_is_from": "the Materials Project"}, {"formula": "PtSi", "space_group": "Pnma", "share_of_atoms": 0.222, "formation_energy_eV_per_atom": -0.69, "structure_is_from": "the Materials Project"}, {"formula": "Si", "share_of_atoms": 0.111}], "energy_above_that_mixture_meV_per_atom": 149}, "notes_on_the_results": {"notes": ["DFT reaches this structure both by itself and after a learned potential has taken the relaxation's first steps. No distortion of lower symmetry was looked for, except any that an order of spins or orbitals brings, so the crystal may be unstable against one.", "No lower state came from starting with parallel or opposed spins."]}, "run_times": {"relaxation_and_ground_state": ["The learned potential PET-MAD, first guess at the structure, which DFT may not use (18 atoms): 20 s on 4 vCPUs (Intel Xeon).", "r²SCAN single point, 4 runs (18 atoms): from 16 s (120 k-points, light settings) to 28 s (48 k-points, spin-polarised) on 4 vCPUs (AMD EPYC), summing to 88 s.", "r²SCAN single point, 9 runs: from 10 s (18 atoms, 120 k-points, spin-polarised, light settings) to 72 s (36 atoms, 96 k-points, spin-polarised, light settings) on 16 vCPUs, summing to 3.2 min.", "r²SCAN relaxation, 3 runs (18 atoms): from 17 s (160 k-points, 6 steps) to 18 s (72 k-points, spin-polarised, 5 steps) on 16 vCPUs, summing to 52 s.", "r²SCAN single point with band energies (18 atoms, 160 k-points, bands at 152 k-points): 22 s on 16 vCPUs (Intel Xeon).", "r²SCAN single point with density of states (18 atoms, 72 k-points, 576-point k-mesh for the density of states): 15 s on 16 vCPUs (AMD EPYC).", "r²SCAN+SOC single point with density of states (18 atoms, 72 k-points, 576-point k-mesh for the density of states): 45 s on 16 vCPUs (AMD EPYC).", "Together these used 95 vCPU-minutes."]}}